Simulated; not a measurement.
{"material": "amorphous Hf₀.₈La₀.₂O₁.₉ on In₂AsP", "family": "amorphous insulators on silicon, germanium and other cubic channels", "design": {"channel": "In2AsP", "host": "Hf", "guest": "La", "share": 0.2, "nitrogen": 0}, "what": "one periodic stack of amorphous Hf₀.₈La₀.₂O₁.₉ and In₂AsP(001), with two interfaces", "formula": "Hf40In48La10As20O107P20", "method": "A stack is periodic, with two abrupt interfaces on In₂AsP(001), and has no native oxide, interlayer, hydrogen or fixed charge. Both of the channel's faces end in In. The insulator has just enough extra anions to take the electrons of the faces' cut bonds. The channel is an unstrained, ordered cell of eight atoms, and not a random alloy. The insulator was melted and quenched between the faces by the learned potential PET-MAD, with every mass set to 25 u, under restraints that keep the channel whole, its back bonds free of anions, the anions apart and the film unpolarised. Then r²SCAN relaxed it for up to about eight steps at one k-point, with the channel's inner planes held, and lined up the two sides by the potentials at their atoms. The insulator's edges are medians over 6 cells of the glass alone, which PET-MAD quenched and r²SCAN relaxed. They are from PBE0 with 1/ε∞ of exact exchange, in one snapshot of PET-MAD's zero-point and 300 K vibrations. The channel's edges are HSE06's at r²SCAN's lattice, with the valence edge raised as spin–orbit coupling raises r²SCAN's. The code is our DFT code, but for the channel's lattice and spin–orbit shift and the glass's ε∞, which are VASP's.", "check_against_measurements": {"summary": "This method failed its check, against internal photoemission from one group on 12 channels and photoemission from seven groups on silicon. Between channels, a change in the insulator's conduction edge over the channel's valence edge was 0.68 eV off (root mean square), where 0.5 was allowed and predicting no change gives 0.70. A change of insulator was 0.69 eV off for electrons, against 0.64, and 0.87 for holes, against 0.92. Without silica, both were about twice as far off as predicting no change. Against internal photoemission, the conduction edges of insulators other than silica lay 0.5 eV too low on silicon, on average, and 0.5 eV too high on germanium. Barriers for holes were 0.7 eV too high on average, and Al₂O₃'s and HfO₂'s on silicon 0.9 to 2.3 eV too high. Nine of the alloy channels weren't compared, SiGe among them. The channel's gap, which the barrier for electrons subtracts, is unchecked, as are the density, the permittivity and the bonds.", "properties": {}}, "caveats": ["The potential feels no long-range field, and it sets where the ions near the interface end up, and so the interface's dipole. Melting eight pairs again in r²SCAN moved their mean barriers by up to 0.7 eV, and the standard errors leave that out.", "A stack has a gap if r²SCAN gives it over 0.3 eV at its one k-point. The others are averaged in, and the mean is unsound if they are the majority.", "By our own rule, a cell is partly crystallised if its cations' strongest Bragg peak is over half a perfect crystal's. Glassy ones have 0.15 to 0.4 of it, and some lie between.", "The hybrid's gaps of these glasses can miss those of real films by about 2 eV either way. Silica's is 9.9 eV against a measured 8.9 (Afanas'ev and Stesmans, 2000)."], "this_stack": {"electron_barrier_ev": 3.139, "hole_barrier_ev": 2.32, "r2scan_gap_at_one_k_point_ev": 1.457}, "mean_of_all_stacks": {"electron_barrier_ev": 3.024, "hole_barrier_ev": 2.449, "percent_with_a_gap": 100.0}, "partly_crystallised": false, "strongest_bragg_peak_of_the_cations": 0.233, "mean_atom_of_the_channel_faces": {"bonds_to_insulator_anions": 2.375, "bonds_to_insulator_cations": 0.25, "bonds_along_the_face": 0.0, "share_with_under_four_bonds": 0.0}, "largest_force_left_ev_angstrom": 0.079, "quench_ps": 13.8, "structure_from_learned_potential": {"lattice_angstrom": [[12.012, 0.0, 0.0], [0.0, 12.012, 0.0], [0.0, 0.0, 32.217]], "sites_fractional": [["In", 0.9876, 0.9653, 0.4594], ["In", 0.3031, 0.3126, 0.477], ["In", 0.0499, 0.536, 0.4621], ["In", 0.2766, 0.7699, 0.462], ["In", 0.501, 0.9848, 0.4628], ["In", 0.7486, 0.228, 0.464], ["In", 0.5283, 0.5331, 0.4644], ["In", 0.7427, 0.7592, 0.4698], ["P", 0.1487, 0.3809, 0.4233], ["As", 0.3751, 0.1373, 0.4283], ["P", 0.1372, 0.8753, 0.4167], ["As", 0.3871, 0.6307, 0.415], ["P", 0.6385, 0.3794, 0.4246], ["As", 0.8893, 0.1235, 0.4171], ["P", 0.6338, 0.875, 0.4159], ["As", 0.8793, 0.6302, 0.4234], ["In", 0.0182, 0.2596, 0.3741], ["In", 0.2523, 0.0124, 0.3736], ["In", 0.0048, 0.7504, 0.3726], ["In", 0.2536, 0.5046, 0.3717], ["In", 0.5076, 0.2529, 0.376], ["In", 0.7504, 0.0043, 0.3713], ["In", 0.5119, 0.756, 0.3702], ["In", 0.7544, 0.5044, 0.3742], ["P", 0.125, 0.125, 0.3262], ["As", 0.375, 0.375, 0.3262], ["P", 0.125, 0.625, 0.3262], ["As", 0.375, 0.875, 0.3262], ["P", 0.625, 0.125, 0.3262], ["As", 0.875, 0.375, 0.3262], ["P", 0.625, 0.625, 0.3262], ["As", 0.875, 0.875, 0.3262], ["In", 0.004, 0.0, 0.2796], ["In", 0.246, 0.25, 0.2796], ["In", 0.004, 0.5, 0.2796], ["In", 0.246, 0.75, 0.2796], ["In", 0.504, 0.0, 0.2796], ["In", 0.746, 0.25, 0.2796], ["In", 0.504, 0.5, 0.2796], ["In", 0.746, 0.75, 0.2796], ["P", 0.125, 0.375, 0.233], ["As", 0.375, 0.125, 0.233], ["P", 0.125, 0.875, 0.233], ["As", 0.375, 0.625, 0.233], ["P", 0.625, 0.375, 0.233], ["As", 0.875, 0.125, 0.233], ["P", 0.625, 0.875, 0.233], ["As", 0.875, 0.625, 0.233], ["In", 0.004, 0.25, 0.1864], ["In", 0.246, 0.0, 0.1864], ["In", 0.004, 0.75, 0.1864], ["In", 0.246, 0.5, 0.1864], ["In", 0.504, 0.25, 0.1864], ["In", 0.746, 0.0, 0.1864], ["In", 0.504, 0.75, 0.1864], ["In", 0.746, 0.5, 0.1864], ["P", 0.125, 0.125, 0.1398], ["As", 0.375, 0.375, 0.1398], ["P", 0.125, 0.625, 0.1398], ["As", 0.375, 0.875, 0.1398], ["P", 0.625, 0.125, 0.1398], ["As", 0.875, 0.375, 0.1398], ["P", 0.625, 0.625, 0.1398], ["As", 0.875, 0.875, 0.1398], ["In", 0.0034, 0.9971, 0.0923], ["In", 0.2523, 0.2435, 0.0907], ["In", 0.0044, 0.4965, 0.0928], ["In", 0.2503, 0.7437, 0.0947], ["In", 0.5059, 0.0007, 0.0923], ["In", 0.7401, 0.2546, 0.0922], ["In", 0.5095, 0.4947, 0.092], ["In", 0.7531, 0.7413, 0.0933], ["P", 0.1215, 0.3674, 0.0457], ["As", 0.3749, 0.1126, 0.0403], ["P", 0.1237, 0.8584, 0.0486], ["As", 0.3734, 0.6165, 0.0462], ["P", 0.6285, 0.3778, 0.0413], ["As", 0.8675, 0.1245, 0.0464], ["P", 0.6383, 0.8757, 0.0491], ["As", 0.8828, 0.6211, 0.0432], ["In", 0.017, 0.2236, 0.0009], ["In", 0.2359, 0.9742, 0.9979], ["In", 0.0405, 0.7205, 0.9949], ["In", 0.2469, 0.4864, 0.9986], ["In", 0.4962, 0.2575, 0.9959], ["In", 0.7467, 0.0037, 0.9953], ["In", 0.4864, 0.7742, 0.011], ["In", 0.7726, 0.4896, 0.9914], ["O", 0.2352, 0.8355, 0.5243], ["O", 0.7938, 0.3776, 0.8596], ["O", 0.1756, 0.6809, 0.8806], ["O", 0.1183, 0.2422, 0.8317], ["O", 0.5072, 0.839, 0.6782], ["Hf", 0.9486, 0.1467, 0.5574], ["O", 0.7248, 0.5847, 0.6291], ["O", 0.1998, 0.022, 0.8243], ["O", 0.0453, 0.0434, 0.5144], ["O", 0.7202, 0.8578, 0.674], ["O", 0.8051, 0.1846, 0.5259], ["O", 0.832, 0.3547, 0.6797], ["O", 0.9531, 0.8162, 0.9489], ["La", 0.5643, 0.8739, 0.8096], ["O", 0.3513, 0.3494, 0.984], ["O", 0.0341, 0.6769, 0.6742], ["Hf", 0.1086, 0.2786, 0.8957], ["O", 0.9867, 0.2737, 0.9401], ["O", 0.6161, 0.7286, 0.5872], ["O", 0.9445, 0.2078, 0.8665], ["O", 0.617, 0.645, 0.5055], ["O", 0.784, 0.4424, 0.5644], ["La", 0.3068, 0.0624, 0.7638], ["O", 0.0837, 0.0681, 0.9816], ["Hf", 0.586, 0.5894, 0.7575], ["O", 0.7752, 0.354, 0.955], ["O", 0.9643, 0.1026, 0.784], ["O", 0.1898, 0.6511, 0.9627], ["O", 0.2731, 0.1478, 0.6902], ["La", 0.8619, 0.5476, 0.6799], ["O", 0.5922, 0.9751, 0.8789], ["O", 0.346, 0.9, 0.8876], ["O", 0.053, 0.6339, 0.5793], ["O", 0.6938, 0.8575, 0.5277], ["O", 0.6484, 0.0889, 0.4784], ["Hf", 0.226, 0.3146, 0.7032], ["Hf", 0.3896, 0.4675, 0.5601], ["O", 0.5264, 0.0401, 0.6415], ["O", 0.1546, 0.9669, 0.7234], ["O", 0.7152, 0.1516, 0.8931], ["O", 0.5693, 0.2844, 0.8423], ["O", 0.2915, 0.9572, 0.6382], ["Hf", 0.5099, 0.7904, 0.5395], ["Hf", 0.2956, 0.0637, 0.8771], ["Hf", 0.6211, 0.7176, 0.6509], ["O", 0.7296, 0.6067, 0.9422], ["O", 0.2476, 0.2663, 0.7603], ["Hf", 0.6438, 0.4254, 0.833], ["O", 0.9526, 0.6382, 0.8736], ["O", 0.5178, 0.9722, 0.532], ["O", 0.2612, 0.4829, 0.6977], ["O", 0.561, 0.4595, 0.5687], ["O", 0.3513, 0.4532, 0.8655], ["O", 0.8783, 0.7932, 0.6159], ["O", 0.7412, 0.0822, 0.6994], ["O", 0.164, 0.2974, 0.6348], ["O", 0.4147, 0.4372, 0.4957], ["O", 0.3696, 0.865, 0.972], ["O", 0.4728, 0.5068, 0.9441], ["Hf", 0.094, 0.5605, 0.9124], ["Hf", 0.2165, 0.2164, 0.5819], ["O", 0.9546, 0.9692, 0.8719], ["O", 0.2221, 0.7325, 0.6112], ["Hf", 0.0466, 0.0811, 0.8366], ["O", 0.3901, 0.8856, 0.769], ["O", 0.5902, 0.2641, 0.6556], ["O", 0.4024, 0.3285, 0.6949], ["O", 0.3687, 0.4577, 0.6225], ["O", 0.4322, 0.8588, 0.5892], ["Hf", 0.8593, 0.7011, 0.9175], ["Hf", 0.7748, 0.7915, 0.7359], ["O", 0.9881, 0.4589, 0.5127], ["Hf", 0.4454, 0.1839, 0.6681], ["O", 0.9701, 0.59, 0.9525], ["O", 0.1056, 0.07, 0.5983], ["O", 0.9758, 0.4482, 0.6217], ["O", 0.1645, 0.8885, 0.9403], ["O", 0.9251, 0.7152, 0.7464], ["O", 0.3711, 0.1785, 0.612], ["O", 0.591, 0.5618, 0.8656], ["O", 0.5979, 0.0204, 0.9656], ["O", 0.0502, 0.899, 0.6592], ["La", 0.1691, 0.5134, 0.6347], ["O", 0.4197, 0.0796, 0.9205], ["Hf", 0.2178, 0.6734, 0.5492], ["Hf", 0.371, 0.376, 0.9218], ["Hf", 0.054, 0.8203, 0.7198], ["O", 0.8779, 0.2, 0.6107], ["O", 0.5798, 0.4764, 0.7073], ["Hf", 0.0195, 0.9766, 0.9326], ["O", 0.7038, 0.6592, 0.7055], ["O", 0.2908, 0.0674, 0.5521], ["O", 0.0488, 0.4685, 0.7883], ["Hf", 0.5436, 0.1598, 0.8816], ["La", 0.9288, 0.3208, 0.8037], ["O", 0.4941, 0.0968, 0.7209], ["O", 0.5091, 0.2738, 0.9278], ["O", 0.5962, 0.1308, 0.5727], ["O", 0.8333, 0.9958, 0.5696], ["Hf", 0.2723, 0.7707, 0.9187], ["O", 0.5042, 0.4879, 0.7986], ["La", 0.6875, 0.2936, 0.5968], ["O", 0.891, 0.8505, 0.4912], ["O", 0.2268, 0.5132, 0.5645], ["O", 0.1236, 0.0919, 0.8978], ["O", 0.3917, 0.6495, 0.5455], ["La", 0.8671, 0.9988, 0.6527], ["O", 0.0144, 0.1315, 0.6738], ["O", 0.476, 0.7063, 0.7987], ["Hf", 0.1592, 0.0362, 0.667], ["O", 0.1662, 0.6444, 0.4897], ["O", 0.2776, 0.6062, 0.802], ["La", 0.0495, 0.6446, 0.8091], ["Hf", 0.4157, 0.5917, 0.8394], ["Hf", 0.8125, 0.056, 0.7634], ["O", 0.0768, 0.4319, 0.8715], ["O", 0.5581, 0.7743, 0.9502], ["Hf", 0.1563, 0.9654, 0.5496], ["Hf", 0.935, 0.516, 0.563], ["Hf", 0.7771, 0.9831, 0.8815], ["O", 0.4672, 0.6487, 0.6472], ["O", 0.0618, 0.3617, 0.7021], ["Hf", 0.5961, 0.979, 0.6949], ["O", 0.4156, 0.6859, 0.8929], ["O", 0.0319, 0.8562, 0.5652], ["Hf", 0.6851, 0.0363, 0.5353], ["Hf", 0.4981, 0.9326, 0.9306], ["O", 0.3059, 0.3111, 0.5429], ["O", 0.9013, 0.9213, 0.7279], ["O", 0.8513, 0.0202, 0.9417], ["O", 0.7658, 0.8195, 0.891], ["Hf", 0.0426, 0.7649, 0.6208], ["O", 0.8333, 0.6546, 0.5468], ["O", 0.6841, 0.7236, 0.7813], ["Hf", 0.8268, 0.2728, 0.9068], ["O", 0.6711, 0.9297, 0.7513], ["O", 0.2767, 0.2453, 0.8952], ["O", 0.0685, 0.2537, 0.5544], ["Hf", 0.4393, 0.0326, 0.5862], ["O", 0.1499, 0.7648, 0.7658], ["Hf", 0.4269, 0.5002, 0.6811], ["Hf", 0.5642, 0.6224, 0.9226], ["Hf", 0.9796, 0.2908, 0.6555], ["O", 0.1977, 0.4335, 0.936], ["La", 0.6706, 0.3039, 0.7206], ["Hf", 0.8608, 0.8272, 0.5542], ["La", 0.2259, 0.3982, 0.8098], ["Hf", 0.3253, 0.7331, 0.7571], ["O", 0.7655, 0.9964, 0.8194], ["O", 0.7781, 0.217, 0.7703], ["O", 0.4341, 0.6212, 0.7287], ["O", 0.7103, 0.4611, 0.7771], ["O", 0.2709, 0.7621, 0.6976], ["O", 0.4388, 0.8235, 0.4824], ["Hf", 0.6797, 0.578, 0.5664], ["O", 0.4192, 0.1036, 0.8381], ["Hf", 0.3568, 0.8017, 0.6475]]}, "structure_after_r2scan": {"lattice_angstrom": [[12.012, 0.0, 0.0], [0.0, 12.012, 0.0], [0.0, 0.0, 32.217]], "sites_fractional": [["In", 0.9778, 0.9682, 0.4604], ["In", 0.2963, 0.3168, 0.4779], ["In", 0.0427, 0.5378, 0.4617], ["In", 0.2657, 0.775, 0.4629], ["In", 0.4937, 0.987, 0.4621], ["In", 0.7402, 0.2299, 0.4639], ["In", 0.5197, 0.537, 0.4653], ["In", 0.7336, 0.7611, 0.4722], ["P", 0.1441, 0.3822, 0.4235], ["As", 0.3691, 0.1414, 0.4281], ["P", 0.1293, 0.8805, 0.4169], ["As", 0.379, 0.6346, 0.4161], ["P", 0.6324, 0.3832, 0.4249], ["As", 0.8828, 0.1262, 0.4174], ["P", 0.6284, 0.875, 0.4166], ["As", 0.8727, 0.6349, 0.4238], ["In", 0.0156, 0.2578, 0.3743], ["In", 0.2512, 0.0121, 0.3738], ["In", 0.0029, 0.7501, 0.373], ["In", 0.2526, 0.5041, 0.3722], ["In", 0.5057, 0.2528, 0.3762], ["In", 0.7479, 0.0022, 0.372], ["In", 0.5092, 0.7535, 0.3708], ["In", 0.7532, 0.5045, 0.3745], ["P", 0.125, 0.125, 0.3262], ["As", 0.375, 0.375, 0.3262], ["P", 0.125, 0.625, 0.3262], ["As", 0.375, 0.875, 0.3262], ["P", 0.625, 0.125, 0.3262], ["As", 0.875, 0.375, 0.3262], ["P", 0.625, 0.625, 0.3262], ["As", 0.875, 0.875, 0.3262], ["In", 0.004, 0.0, 0.2796], ["In", 0.246, 0.25, 0.2796], ["In", 0.004, 0.5, 0.2796], ["In", 0.246, 0.75, 0.2796], ["In", 0.504, 0.0, 0.2796], ["In", 0.746, 0.25, 0.2796], ["In", 0.504, 0.5, 0.2796], ["In", 0.746, 0.75, 0.2796], ["P", 0.125, 0.375, 0.233], ["As", 0.375, 0.125, 0.233], ["P", 0.125, 0.875, 0.233], ["As", 0.375, 0.625, 0.233], ["P", 0.625, 0.375, 0.233], ["As", 0.875, 0.125, 0.233], ["P", 0.625, 0.875, 0.233], ["As", 0.875, 0.625, 0.233], ["In", 0.004, 0.25, 0.1864], ["In", 0.246, 0.0, 0.1864], ["In", 0.004, 0.75, 0.1864], ["In", 0.246, 0.5, 0.1864], ["In", 0.504, 0.25, 0.1864], ["In", 0.746, 0.0, 0.1864], ["In", 0.504, 0.75, 0.1864], ["In", 0.746, 0.5, 0.1864], ["P", 0.125, 0.125, 0.1398], ["As", 0.375, 0.375, 0.1398], ["P", 0.125, 0.625, 0.1398], ["As", 0.375, 0.875, 0.1398], ["P", 0.625, 0.125, 0.1398], ["As", 0.875, 0.375, 0.1398], ["P", 0.625, 0.625, 0.1398], ["As", 0.875, 0.875, 0.1398], ["In", 0.999, 0.0012, 0.0924], ["In", 0.2494, 0.2462, 0.0903], ["In", 0.0004, 0.5003, 0.0931], ["In", 0.2467, 0.7467, 0.0944], ["In", 0.5016, 0.0048, 0.0921], ["In", 0.7364, 0.2582, 0.092], ["In", 0.505, 0.4987, 0.0919], ["In", 0.7487, 0.7454, 0.0935], ["P", 0.1162, 0.371, 0.0465], ["As", 0.3694, 0.1157, 0.0396], ["P", 0.1171, 0.8625, 0.0496], ["As", 0.3681, 0.6194, 0.0457], ["P", 0.6216, 0.3808, 0.0413], ["As", 0.859, 0.1242, 0.0467], ["P", 0.6321, 0.8781, 0.0489], ["As", 0.8763, 0.6239, 0.0444], ["In", 0.0062, 0.2289, 0.0024], ["In", 0.2242, 0.9798, 0.9981], ["In", 0.029, 0.7277, 0.9958], ["In", 0.2392, 0.491, 0.9986], ["In", 0.4867, 0.2632, 0.9948], ["In", 0.7342, 0.0077, 0.9951], ["In", 0.4754, 0.7816, 0.0113], ["In", 0.7638, 0.4966, 0.9921], ["O", 0.2201, 0.8422, 0.5245], ["O", 0.775, 0.3823, 0.8611], ["O", 0.1617, 0.6868, 0.8815], ["O", 0.101, 0.2502, 0.8327], ["O", 0.4901, 0.8501, 0.6784], ["Hf", 0.9357, 0.1538, 0.5583], ["O", 0.7082, 0.5948, 0.6298], ["O", 0.1839, 0.0315, 0.8248], ["O", 0.0327, 0.0501, 0.5148], ["O", 0.7032, 0.868, 0.6745], ["O", 0.7915, 0.1893, 0.5261], ["O", 0.8182, 0.3662, 0.681], ["O", 0.9352, 0.8243, 0.952], ["La", 0.5445, 0.8858, 0.8099], ["O", 0.3384, 0.3502, 0.9845], ["O", 0.02, 0.6835, 0.6746], ["Hf", 0.0929, 0.2855, 0.8969], ["O", 0.9732, 0.2787, 0.9419], ["O", 0.5991, 0.7373, 0.5877], ["O", 0.9297, 0.2145, 0.8686], ["O", 0.6042, 0.651, 0.5063], ["O", 0.7696, 0.4522, 0.5648], ["La", 0.29, 0.0726, 0.7638], ["O", 0.072, 0.0737, 0.9826], ["Hf", 0.57, 0.5979, 0.7586], ["O", 0.7616, 0.3607, 0.9558], ["O", 0.9462, 0.1122, 0.7856], ["O", 0.1768, 0.657, 0.9636], ["O", 0.2564, 0.1568, 0.6903], ["La", 0.8467, 0.5596, 0.68], ["O", 0.5771, 0.9788, 0.8795], ["O", 0.3296, 0.9067, 0.889], ["O", 0.0366, 0.6443, 0.5789], ["O", 0.6821, 0.865, 0.5279], ["O", 0.6393, 0.0917, 0.4776], ["Hf", 0.2112, 0.3241, 0.703], ["Hf", 0.3743, 0.4785, 0.5607], ["O", 0.5091, 0.0487, 0.6413], ["O", 0.137, 0.9768, 0.7242], ["O", 0.6993, 0.1564, 0.8938], ["O", 0.5532, 0.2899, 0.8422], ["O", 0.2704, 0.9641, 0.6389], ["Hf", 0.4936, 0.7976, 0.5403], ["Hf", 0.2806, 0.0696, 0.8776], ["Hf", 0.6046, 0.7283, 0.6515], ["O", 0.7144, 0.614, 0.9444], ["O", 0.2324, 0.2769, 0.7603], ["Hf", 0.6265, 0.432, 0.8338], ["O", 0.9397, 0.6488, 0.8758], ["O", 0.5053, 0.9785, 0.5316], ["O", 0.2463, 0.4932, 0.6985], ["O", 0.5461, 0.4685, 0.5695], ["O", 0.3343, 0.4615, 0.8665], ["O", 0.8632, 0.7985, 0.6167], ["O", 0.7248, 0.0927, 0.6999], ["O", 0.1488, 0.3064, 0.6347], ["O", 0.4046, 0.4433, 0.4964], ["O", 0.3558, 0.8699, 0.973], ["O", 0.454, 0.5133, 0.9461], ["Hf", 0.0785, 0.5674, 0.9136], ["Hf", 0.2013, 0.2252, 0.5822], ["O", 0.9401, 0.9767, 0.8727], ["O", 0.2062, 0.739, 0.6121], ["Hf", 0.0309, 0.0892, 0.8375], ["O", 0.3719, 0.8951, 0.7695], ["O", 0.5749, 0.2722, 0.6551], ["O", 0.3861, 0.3382, 0.6939], ["O", 0.3539, 0.4693, 0.6228], ["O", 0.4161, 0.8697, 0.5894], ["Hf", 0.8441, 0.7088, 0.9195], ["Hf", 0.7567, 0.8015, 0.7366], ["O", 0.9735, 0.4671, 0.5122], ["Hf", 0.4292, 0.1931, 0.6677], ["O", 0.9556, 0.5965, 0.9541], ["O", 0.0889, 0.0796, 0.5984], ["O", 0.9597, 0.4579, 0.6212], ["O", 0.1476, 0.8918, 0.9415], ["O", 0.9075, 0.7243, 0.7464], ["O", 0.3551, 0.1873, 0.6119], ["O", 0.575, 0.566, 0.8677], ["O", 0.5831, 0.0265, 0.9666], ["O", 0.0326, 0.9078, 0.6602], ["La", 0.1518, 0.5229, 0.6356], ["O", 0.4049, 0.0866, 0.9212], ["Hf", 0.1999, 0.6809, 0.5497], ["Hf", 0.3548, 0.3812, 0.922], ["Hf", 0.0376, 0.8286, 0.7207], ["O", 0.8627, 0.2096, 0.6109], ["O", 0.5625, 0.4847, 0.7089], ["Hf", 0.0054, 0.9841, 0.9336], ["O", 0.6853, 0.6696, 0.7064], ["O", 0.2758, 0.0768, 0.5519], ["O", 0.0317, 0.4759, 0.7899], ["Hf", 0.5288, 0.1655, 0.8814], ["La", 0.9104, 0.329, 0.8055], ["O", 0.478, 0.1073, 0.7209], ["O", 0.4953, 0.2813, 0.927], ["O", 0.581, 0.1388, 0.5717], ["O", 0.8184, 0.0031, 0.571], ["Hf", 0.2574, 0.7753, 0.9199], ["O", 0.4872, 0.4974, 0.8001], ["La", 0.6717, 0.3022, 0.5959], ["O", 0.8818, 0.8538, 0.4923], ["O", 0.2106, 0.5214, 0.5649], ["O", 0.1094, 0.0982, 0.8987], ["O", 0.3755, 0.6578, 0.5458], ["La", 0.8511, 0.0081, 0.6534], ["O", 0.9979, 0.1421, 0.6743], ["O", 0.4583, 0.7159, 0.8005], ["Hf", 0.1411, 0.0457, 0.6679], ["O", 0.1541, 0.6496, 0.4895], ["O", 0.26, 0.6145, 0.803], ["La", 0.0357, 0.6529, 0.8104], ["Hf", 0.3985, 0.6004, 0.8405], ["Hf", 0.7958, 0.0652, 0.7639], ["O", 0.059, 0.4389, 0.8733], ["O", 0.5453, 0.7813, 0.9508], ["Hf", 0.1428, 0.9731, 0.5503], ["Hf", 0.9203, 0.5255, 0.5622], ["Hf", 0.7632, 0.9892, 0.8817], ["O", 0.4513, 0.6593, 0.6485], ["O", 0.0482, 0.375, 0.701], ["Hf", 0.5793, 0.9896, 0.6948], ["O", 0.401, 0.6929, 0.8947], ["O", 0.0182, 0.8659, 0.5669], ["Hf", 0.6725, 0.0429, 0.5352], ["Hf", 0.4833, 0.9391, 0.9313], ["O", 0.292, 0.3199, 0.5434], ["O", 0.8849, 0.9316, 0.7291], ["O", 0.8379, 0.0296, 0.9421], ["O", 0.7526, 0.8269, 0.8928], ["Hf", 0.0278, 0.7736, 0.6219], ["O", 0.8177, 0.6634, 0.5465], ["O", 0.6666, 0.7341, 0.782], ["Hf", 0.8107, 0.2771, 0.908], ["O", 0.6529, 0.9405, 0.7516], ["O", 0.2617, 0.2513, 0.8953], ["O", 0.0528, 0.2627, 0.5545], ["Hf", 0.4259, 0.0431, 0.5852], ["O", 0.1326, 0.7749, 0.767], ["Hf", 0.4109, 0.5108, 0.6818], ["Hf", 0.5477, 0.6271, 0.9242], ["Hf", 0.9636, 0.3021, 0.6555], ["O", 0.1846, 0.4398, 0.9371], ["La", 0.6558, 0.3121, 0.7202], ["Hf", 0.8475, 0.8356, 0.5552], ["La", 0.209, 0.406, 0.8107], ["Hf", 0.3086, 0.7421, 0.7581], ["O", 0.7495, 0.0031, 0.8199], ["O", 0.76, 0.2254, 0.7715], ["O", 0.4181, 0.6309, 0.7301], ["O", 0.694, 0.4708, 0.7787], ["O", 0.2549, 0.7725, 0.6987], ["O", 0.427, 0.8288, 0.4824], ["Hf", 0.6648, 0.5866, 0.5673], ["O", 0.405, 0.1067, 0.8383], ["Hf", 0.3396, 0.8117, 0.6481]]}, "definitions": "The barrier for holes is the channel's valence edge less the insulator's, and that for electrons is the insulator's conduction edge less the channel's. By our own rule, the glass's valence edge passes over one filled level for every 20 anions, which in oxides usually puts it 0.2 to 0.7 eV under the highest, and with nitrogen can put it further. Its conduction edge passes over up to as many empty levels that are spread over fewer than ten atoms.", "run_times": ["r²SCAN and HSE06 on the channel's crystal in our DFT code (8 atoms): 118 s on 16 vCPUs (AMD EPYC).", "melt, quench and vibrations of the glass with PET-MAD, 6 runs (87 atoms): 775 to 842 s each on 4 vCPUs (Intel Xeon).", "r²SCAN relaxation of the glass in our DFT code, 6 runs (87 atoms): 113 to 552 s each on 16 vCPUs (AMD EPYC, Intel Xeon).", "levels of the glass in our DFT code, once with HSE06 and twice with dielectric-dependent PBE0, 6 runs (87 atoms): 281 to 565 s each on 16 vCPUs (AMD EPYC).", "melt and quench of the insulator on the channel with PET-MAD, 10 runs (245 atoms): 1,143 to 1,489 s each on 16 vCPUs (AMD EPYC).", "r²SCAN relaxation of the stack in our DFT code, 10 runs (245 atoms): 342 to 859 s each on 16 vCPUs (AMD EPYC, Intel Xeon)."]}